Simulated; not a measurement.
{"material": "amorphous SiO₂/largely crystalline HfO₂ with an oxide layer of 75% Zr and 25% Ge", "family": "dipole layers between amorphous silica and largely crystalline hafnia", "design": {"dopant": "Zr", "codopant": "Ge", "share": 25}, "added_cations_1e14_per_cm2": {"Ge": 1.81, "Zr": 5.44}, "method": "Learned potentials made this structure. NEP89 quenched the two films, and PET-MAD relaxed them, and then, with every mass set to 25 u, melted the middle of the stack at 5000 K, held it at 3200 K for 4.5 ps, cooled it to 1400 K in 9 ps and then to 100 K, and relaxed it. r²SCAN at 500 eV (PAW, Γ point, dipole correction) then relaxed it for up to 12 steps, towards 0.12 eV/Å. Atoms tagged 0 stayed where the potentials put them, and those tagged 2 moved as one body. The undoped stacks' and crystalline oxides' values were calculated beforehand in the DFT code, with the same PAW files. A threshold shift is the vacuum step of a blank, which is the same stack with a layer of HfO₂, less this stack's.", "check_against_measurements": "This method missed its check: for six elements, differences between mean shifts were 0.32 V off, where 0.25 was allowed and predicting no change gives 0.44. That supports a large change's direction, and not its size. The other quantities are unchecked. No measured shift was compared for Ge. No measured shift was compared for Zr.", "limits": "There is no silicon channel, gate metal or fixed charge, and the layer was put at the interface by hand. The potentials have no explicit long-range electrostatics. PET-MAD's energies favour large dipoles more than r²SCAN's do, so it probably exaggerates differences between layers. The slab's free faces can set its gap. The melt's height is fixed by an assumed volume for each oxide, which the added thickness mostly repeats.", "note": "This is one small glass. Its step scatters from glass to glass by 0.6 to 1.2 V, depending on the layer, so only the mean of many is a prediction. A state's shares are as the DFT code divides it among the atoms, and another division would give other shares.", "zero_of_the_shifts": "The blank only adds HfO₂ to HfO₂, which should shift nothing, yet its vacuum step lies 0.26 ± 0.05 V from that of the stack with no layer, for an unknown cause. So the zero of these shifts is unsure by about that much, and those from the blank were mostly more negative than the measured ones. This layer's mean shift is negative from the blank and positive from the stack with no layer, so the calculation doesn't show which way it moves a threshold.", "threshold_shift_of_all_cells_V": {"mean": -0.097, "standard_error": 0.07, "cells": 127, "mean_from_the_stack_with_no_layer": 0.168}, "r2SCAN": {"vacuum_step_hafnia_less_silica_eV": -1.54, "slab_gap_eV": 3.958, "highest_filled_state_shares": {"O": 0.96, "Si": 0.0, "Hf": 0.04, "Ge": 0.0, "Zr": 0.0}, "lowest_empty_state_shares": {"O": 0.39, "Si": 0.01, "Hf": 0.05, "Ge": 0.1, "Zr": 0.44}, "threshold_shift_V": 0.171, "largest_force_left_eV_per_angstrom": 0.048, "dopants": {"Ge": {"effective_coordination_number": 3.97, "oxygen_bond_angstrom": 1.76, "share_of_its_oxygens_on_Si": 0.12, "share_of_its_oxygens_on_Hf": 0.38}, "Zr": {"effective_coordination_number": 5.19, "oxygen_bond_angstrom": 2.084, "share_of_its_oxygens_on_Si": 0.32, "share_of_its_oxygens_on_Hf": 0.48}}, "Si_O_Si_bridges": 42, "oxygens_on_one_Si": 12, "O_O_bonds": 0}, "structure_from_the_learned_potentials": {"cell_angstrom": [10.5, 10.5, 29.0], "elements": "O O Si O O O O Si Si O O Si O O O Si O O Si Si Si O O Si O O O Si O O Si Si O O O O O Si Si O O O Si Si O O Si O O Si O O O O O O O O O Si O Si Si O O O O Si Si O O Si Hf O O O Hf Hf O O O Hf O Hf O Hf Hf O O Hf Hf O O O O Hf O O O O Hf Hf O Hf Hf O O O O O O O O O Hf Hf Hf Hf O O O O O Hf O O Hf O O O O Hf O O O Hf Hf O O O Hf O O O O O Ge O Zr O O O O Zr O O Zr Ge O O Zr O O Zr O O O Zr", "tags": "100010111010110001101101111100110011101101010001000101011110010100001000112212121111212222222122211212122112112211121222122111111112122211221221111111111111111111111111", "positions_angstrom": [[9.959, 1.398, 11.63], [0.514, 7.755, 8.16], [7.578, 5.099, 6.198], [5.448, 2.96, 7.553], [10.062, 9.558, 10.823], [6.96, 9.418, 5.981], [8.196, 9.763, 13.005], [9.721, 2.815, 12.306], [2.641, 0.499, 9.618], [1.35, 4.02, 5.614], [0.366, 5.787, 12.043], [0.034, 3.964, 6.598], [1.204, 1.184, 9.811], [4.737, 9.512, 13.0], [3.249, 5.728, 5.844], [6.077, 6.374, 8.452], [7.47, 6.648, 5.625], [9.699, 6.14, 9.719], [10.229, 0.613, 10.243], [3.808, 7.034, 6.608], [5.261, 2.874, 11.237], [4.409, 3.638, 10.038], [5.039, 7.69, 5.78], [4.467, 0.023, 11.769], [3.029, 5.606, 12.109], [6.438, 2.192, 10.342], [5.474, 10.169, 10.556], [6.996, 6.752, 11.34], [6.71, 7.757, 7.885], [0.316, 5.029, 7.79], [6.598, 0.633, 9.902], [0.907, 8.352, 13.598], [4.504, 6.445, 7.982], [2.979, 3.756, 7.685], [9.668, 3.801, 11.02], [3.012, 10.424, 11.096], [8.157, 5.733, 11.834], [4.164, 3.02, 8.51], [9.578, 5.399, 11.143], [7.758, 8.122, 11.001], [4.05, 3.232, 5.362], [1.786, 6.298, 9.896], [5.555, 2.891, 5.946], [8.534, 9.456, 11.456], [9.461, 0.794, 8.792], [3.743, 1.508, 8.918], [9.966, 0.881, 7.263], [7.935, 0.196, 10.626], [0.534, 10.145, 6.95], [2.902, 4.169, 6.094], [2.411, 9.718, 8.69], [6.214, 6.214, 10.031], [6.595, 4.036, 5.434], [5.614, 3.868, 12.496], [0.008, 2.388, 6.986], [6.388, 8.212, 14.9], [5.902, 6.831, 12.511], [1.78, 7.902, 12.292], [1.488, 7.818, 15.006], [0.559, 6.25, 8.801], [9.084, 4.483, 6.033], [4.871, 8.683, 14.392], [1.488, 8.949, 7.604], [4.648, 1.613, 12.116], [8.576, 0.774, 6.453], [6.12, 1.372, 5.771], [6.996, 5.216, 7.734], [7.029, 0.372, 6.707], [1.768, 6.426, 11.544], [2.605, 8.134, 6.718], [6.599, 0.377, 8.332], [6.583, 7.89, 6.261], [4.446, 4.152, 16.69], [9.478, 5.672, 17.714], [6.586, 5.674, 23.63], [1.667, 0.426, 21.824], [6.263, 4.082, 19.417], [2.778, 9.173, 22.106], [5.531, 6.126, 19.596], [9.444, 3.924, 21.626], [0.182, 1.821, 15.86], [2.37, 4.136, 19.165], [4.414, 3.736, 18.713], [9.572, 4.47, 19.267], [4.144, 2.176, 23.595], [8.441, 8.587, 14.552], [0.191, 0.422, 23.212], [4.197, 0.426, 21.63], [9.392, 2.175, 23.586], [2.781, 2.175, 22.115], [8.028, 5.673, 22.103], [9.391, 5.678, 23.582], [6.587, 9.169, 23.631], [2.363, 2.158, 19.862], [1.335, 2.174, 23.638], [5.442, 0.42, 23.215], [4.194, 3.923, 21.631], [7.778, 9.325, 19.974], [0.472, 3.228, 18.419], [6.913, 3.921, 21.824], [1.078, 7.449, 19.662], [5.441, 7.42, 23.209], [0.614, 5.179, 15.516], [5.442, 3.922, 23.216], [8.03, 2.172, 22.108], [7.938, 5.558, 19.995], [10.057, 8.334, 18.969], [1.664, 3.924, 21.825], [2.98, 5.89, 20.024], [2.607, 8.792, 19.992], [9.441, 7.422, 21.619], [6.914, 0.422, 21.821], [0.679, 5.466, 19.839], [0.814, 9.991, 13.866], [6.454, 6.553, 16.339], [0.189, 3.923, 23.214], [6.046, 0.337, 19.514], [2.778, 5.675, 22.109], [1.334, 5.676, 23.632], [9.446, 0.427, 21.624], [2.612, 4.973, 17.369], [4.192, 7.421, 21.625], [6.586, 2.17, 23.635], [1.413, 1.416, 18.257], [6.364, 2.194, 20.113], [5.866, 5.032, 14.992], [8.832, 9.518, 18.05], [7.403, 0.533, 18.016], [2.703, 2.524, 17.049], [7.426, 7.782, 17.678], [9.163, 9.55, 16.075], [0.189, 7.423, 23.206], [5.419, 8.761, 19.446], [1.661, 7.424, 21.814], [4.144, 9.171, 23.581], [8.028, 9.172, 22.101], [3.977, 7.434, 19.126], [6.33, 4.803, 17.432], [6.912, 7.423, 21.813], [1.336, 9.17, 23.631], [7.023, 7.442, 19.599], [9.393, 9.174, 23.576], [4.142, 5.676, 23.586], [4.569, 0.633, 18.223], [8.353, 6.558, 15.36], [4.045, 7.261, 14.445], [9.459, 5.36, 16.023], [8.308, 2.908, 13.094], [4.017, 0.925, 16.375], [0.452, 3.171, 13.339], [5.124, 2.534, 15.717], [8.583, 3.833, 15.769], [2.155, 7.452, 17.92], [1.54, 3.378, 14.936], [2.531, 1.529, 14.656], [1.966, 10.48, 16.784], [2.57, 6.634, 16.098], [1.222, 0.463, 15.235], [3.218, 4.69, 14.926], [4.35, 9.67, 15.535], [8.714, 1.963, 17.005], [8.129, 3.208, 18.547], [10.014, 0.684, 18.22], [4.598, 5.54, 13.282], [4.538, 6.813, 17.046], [7.535, 1.565, 15.494], [9.902, 7.819, 13.493], [7.006, 3.167, 14.513]]}, "structure_after_r2SCAN": {"cell_angstrom": [10.5, 10.5, 29.0], "elements": "O O Si O O O O Si Si O O Si O O O Si O O Si Si Si O O Si O O O Si O O Si Si O O O O O Si Si O O O Si Si O O Si O O Si O O O O O O O O O Si O Si Si O O O O Si Si O O Si Hf O O O Hf Hf O O O Hf O Hf O Hf Hf O O Hf Hf O O O O Hf O O O O Hf Hf O Hf Hf O O O O O O O O O Hf Hf Hf Hf O O O O O Hf O O Hf O O O O Hf O O O Hf Hf O O O Hf O O O O O Ge O Zr O O O O Zr O O Zr Ge O O Zr O O Zr O O O Zr", "tags": "100010111010110001101101111100110011101101010001000101011110010100001000112212121111212222222122211212122112112211121222122111111112122211221221111111111111111111111111", "positions_angstrom": [[9.99, 1.43, 11.603], [0.514, 7.755, 8.16], [7.578, 5.099, 6.198], [5.448, 2.96, 7.553], [10.076, 9.584, 10.819], [6.96, 9.418, 5.981], [8.113, 9.83, 12.942], [9.77, 2.863, 12.239], [2.637, 0.508, 9.605], [1.35, 4.02, 5.614], [0.368, 5.844, 12.027], [0.034, 3.964, 6.598], [1.207, 1.202, 9.776], [4.757, 9.604, 12.984], [3.249, 5.728, 5.844], [6.077, 6.374, 8.452], [7.47, 6.648, 5.625], [9.694, 6.185, 9.705], [10.243, 0.63, 10.228], [3.808, 7.034, 6.608], [5.284, 2.92, 11.197], [4.414, 3.669, 10.013], [5.039, 7.69, 5.78], [4.471, 0.089, 11.746], [3.033, 5.618, 12.062], [6.461, 2.235, 10.314], [5.488, 10.226, 10.552], [7.021, 6.793, 11.308], [6.71, 7.757, 7.885], [0.316, 5.029, 7.79], [6.616, 0.672, 9.89], [0.922, 8.451, 13.462], [4.504, 6.445, 7.982], [2.979, 3.756, 7.685], [9.712, 3.848, 10.954], [3.015, 10.459, 11.087], [8.172, 5.77, 11.823], [4.164, 3.02, 8.51], [9.588, 5.44, 11.122], [7.781, 8.152, 10.933], [4.05, 3.232, 5.362], [1.797, 6.282, 9.867], [5.555, 2.891, 5.946], [8.537, 9.485, 11.419], [9.461, 0.794, 8.792], [3.743, 1.508, 8.918], [9.966, 0.881, 7.263], [7.957, 0.237, 10.599], [0.534, 10.145, 6.95], [2.902, 4.169, 6.094], [2.411, 9.718, 8.69], [6.225, 6.21, 10.027], [6.595, 4.036, 5.434], [5.653, 3.931, 12.43], [0.008, 2.388, 6.986], [6.413, 8.253, 14.824], [5.921, 6.924, 12.464], [1.814, 7.945, 12.19], [1.433, 7.902, 14.893], [0.559, 6.25, 8.801], [9.084, 4.483, 6.033], [4.898, 8.735, 14.343], [1.488, 8.949, 7.604], [4.646, 1.681, 12.076], [8.576, 0.774, 6.453], [6.12, 1.372, 5.771], [6.996, 5.216, 7.734], [7.029, 0.372, 6.707], [1.777, 6.448, 11.504], [2.605, 8.134, 6.718], [6.599, 0.377, 8.332], [6.583, 7.89, 6.261], [4.511, 4.283, 16.56], [9.588, 5.773, 17.515], [6.769, 5.809, 23.436], [1.85, 0.561, 21.63], [6.358, 4.196, 19.263], [2.961, 9.308, 21.912], [5.657, 6.256, 19.396], [9.627, 4.06, 21.432], [0.26, 1.913, 15.72], [2.454, 4.263, 19.016], [4.49, 3.889, 18.562], [9.687, 4.595, 19.076], [4.327, 2.311, 23.401], [8.463, 8.673, 14.463], [0.375, 0.558, 23.018], [4.38, 0.562, 21.436], [9.576, 2.311, 23.392], [2.964, 2.311, 21.921], [8.211, 5.809, 21.908], [9.574, 5.814, 23.388], [6.771, 9.304, 23.437], [2.49, 2.283, 19.699], [1.518, 2.309, 23.444], [5.626, 0.556, 23.021], [4.378, 4.058, 21.437], [7.919, 9.434, 19.797], [0.585, 3.338, 18.273], [7.097, 4.057, 21.63], [1.213, 7.572, 19.493], [5.624, 7.556, 23.015], [0.711, 5.258, 15.333], [5.625, 4.057, 23.022], [8.213, 2.308, 21.914], [8.074, 5.703, 19.809], [10.206, 8.458, 18.769], [1.848, 4.059, 21.631], [3.096, 6.036, 19.837], [2.762, 8.914, 19.798], [9.625, 7.558, 21.425], [7.097, 0.558, 21.627], [0.787, 5.601, 19.661], [0.919, 10.092, 13.706], [6.576, 6.595, 16.23], [0.372, 4.059, 23.02], [6.117, 0.464, 19.327], [2.961, 5.811, 21.915], [1.517, 5.812, 23.438], [9.629, 0.563, 21.43], [2.64, 5.07, 17.216], [4.375, 7.556, 21.431], [6.77, 2.305, 23.441], [1.518, 1.531, 18.112], [6.4, 2.316, 19.937], [5.936, 5.126, 14.865], [8.956, 9.643, 17.897], [7.507, 0.647, 17.876], [2.78, 2.636, 16.873], [7.57, 7.87, 17.502], [9.251, 9.694, 15.911], [0.372, 7.558, 23.012], [5.545, 8.883, 19.208], [1.844, 7.559, 21.62], [4.327, 9.307, 23.387], [8.211, 9.308, 21.907], [4.102, 7.546, 18.904], [6.459, 4.834, 17.278], [7.095, 7.558, 21.619], [1.519, 9.306, 23.437], [7.146, 7.572, 19.426], [9.576, 9.31, 23.382], [4.326, 5.812, 23.392], [4.646, 0.799, 18.049], [8.436, 6.627, 15.17], [4.022, 7.349, 14.328], [9.557, 5.44, 15.826], [8.352, 2.962, 13.003], [4.094, 1.036, 16.195], [0.513, 3.228, 13.244], [5.166, 2.658, 15.544], [8.674, 3.921, 15.623], [2.266, 7.568, 17.735], [1.647, 3.437, 14.81], [2.607, 1.586, 14.512], [2.037, 10.587, 16.646], [2.583, 6.718, 15.93], [1.276, 0.54, 15.103], [3.293, 4.775, 14.794], [4.403, 9.701, 15.516], [8.798, 2.073, 16.868], [8.251, 3.301, 18.439], [10.114, 0.807, 18.069], [4.626, 5.606, 13.197], [4.623, 6.779, 16.861], [7.565, 1.674, 15.407], [9.896, 7.988, 13.306], [7.039, 3.262, 14.4]]}, "run_times": ["melt and quench of 2 cells with the learned potential PET-MAD, 64 runs (168 atoms): 2,061 to 4,903 s each on 4 vCPUs (AMD EPYC, Intel Xeon).", "r²SCAN relaxation, 128 runs (168 atoms): 101 to 600 s each on 16 vCPUs (AMD EPYC, Intel Xeon).", "HSE06 single point, 4 runs (168 atoms): 434 to 776 s each on 16 vCPUs (AMD EPYC, Intel Xeon)."]}